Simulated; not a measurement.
{"formula": "V3Si2O8", "space_group": "Pc", "property": "orbital make-up of the electronic states", "method": {"name": "r²SCAN+U (U = 1 eV on V), with Löwdin's projections of the states", "program": "our DFT code", "known_error": "In our tests on eleven compounds of Cr to Ni, VASP's U, which acts on other orbitals than our DFT code's, gave the d states 1 to 9 points more of the valence edge, in one made the lowest empty state another band's, and moved the d states' centre up by up to 0.4 eV and the anion's p down by up to 0.6 in the five where those were compared, while another choice of orbitals often changes a share by 10 to 60% of itself."}, "notes": ["Our DFT code projects the states on free atoms' orbitals, made orthogonal by Löwdin's method, and our own script averages over energy, so counts and shares are approximate.", "A shell's centre is the mean energy of the middle 80% of its filled states, over all its element's atoms, and its marks are the means around their 10% and 90% points. Its count includes its share of the bonds, so a formally empty shell has one too.", "What a shell has below the lowest energy that is counted, as in the 2s bands of N, O and F, is left out, so its count can be short.", "Energies are from the valence-band top, and states are counted down to −12 eV. A shell may have gaps between its marks, so its centre is a mean and needn't be a level. Weight in a distant band can pull a mark far out, and the centre too.", "The U lowers the filled states of the shell that it acts on and raises the empty ones, so these figures depend on its size.", "The shares of the highest filled and the lowest empty state are means over any states that are degenerate with them. Those within 0.3 eV can differ, since a flatter band nearby can outweigh that state.", "The rest of the states lies in shells that aren't named, such as most elements' outer s, or in no orbital, as between the atoms. Most metals' empty p shells aren't projected on, so their neighbours' counts and shares take in part of that weight.", "The remaining notes are on the crystal's structure and ground state.", "In our tests on oxides, the gap in r²SCAN with a U missed measured ones by 0.5 eV on average, and was about as often too wide as too narrow.", "r²SCAN+U can choose the wrong magnetic order, or give one to a crystal that really has none.", "With a U, an order of the d orbitals can distort a crystal far more than it really does."], "caution": "The crystal's structure or ground state is in some doubt; see the notes after the results.", "values": {"filled_shells": {"V 3d": {"electrons_per_atom": 3.2, "centre_eV": -2.42, "lower_mark_eV": -6.8, "upper_mark_eV": -0.3}, "Si 3p": {"electrons_per_atom": 0.9, "centre_eV": -6.9, "lower_mark_eV": -7.9, "upper_mark_eV": -4.1}, "O 2p": {"electrons_per_atom": 5.1, "centre_eV": -5.31, "lower_mark_eV": -8.0, "upper_mark_eV": -3.1}}, "shares_within_0.3_eV_of_the_valence_band_top_percent": {"V 3d": 82, "O 2p": 16, "Si 3p": 1, "the rest": 1}, "shares_within_0.3_eV_of_the_conduction_band_bottom_percent": {"V 3d": 84, "O 2p": 13, "Si 3p": 1, "the rest": 2}, "shares_of_the_highest_filled_state_percent": {"V 3d": 79, "O 2p": 20, "the rest": 1}, "shares_of_the_lowest_empty_state_percent": {"V 3d": 85, "O 2p": 12, "Si 3p": 2, "the rest": 1}}, "structure": {"cell": {"a": 6.258, "b": 8.033, "c": 5.877, "beta": 117.11}, "sites": [["V", "2a", 0, 0.0003, 0], ["V", "2a", 0.2698, 0.2537, 0.3781], ["V", "2a", 0.5235, 0.4975, 0.2573], ["Si", "2a", 0.012, 0.3614, 0.7508], ["Si", "2a", 0.5136, 0.135, 0.0011], ["O", "2a", 0.0246, 0.2456, 0.5284], ["O", "2a", 0.0277, 0.2455, 0.9855], ["O", "2a", 0.2493, 0.4912, 0.867], ["O", "2a", 0.275, 0.0038, 0.8875], ["O", "2a", 0.5043, 0.2501, 0.7708], ["O", "2a", 0.5088, 0.2478, 0.228], ["O", "2a", 0.7586, 0.022, 0.1228], ["O", "2a", 0.7694, 0.4737, 0.6337]], "relaxed_in": "r²SCAN+U (U = 1 eV on V)", "starting_structure": "a calculated one from the Alexandria database"}, "ground_state": {"method": "r²SCAN+U", "program": "our DFT code", "energy_above_hull_meV_per_atom": 26, "magnetic_order": "antiferromagnetic"}, "notes_on_the_results": {"notes": ["The remaining notes are on the crystal's structure and ground state.", "The crystal's relaxation began in space group Cmce with 26 atoms in the primitive cell, and didn't keep that symmetry.", "The electrons with a U may settle in several states, and this is the lowest that a search found in this cell."]}, "run_times": {"this_property": ["Our DFT code, r²SCAN+U single point with density of states (26 atoms, 144 k-points, 770-point k-mesh for the density of states, spin-polarised): 6.2 min on 16 vCPUs (AMD EPYC)."]}}